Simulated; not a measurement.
{"fragment": "CH3N(C)CHCN(CH)CH3", "formula": "C6H8N2", "face": "Co(0001)", "about": "Part of a network of reactions for the thermal atomic layer deposition of Co on itself. The slab was cut from the crystal at rev-vdW-DF2's lattice (a = 2.478, c = 4.003 Å), and is 6.0 Å thick, with its lowest 50% of atoms held. It's a magnet in rev-vdW-DF2, with up to 1.7 μB on an atom, and the learned potentials that proposed its structures take no spin. In rev-vdW-DF2's tests of this slab with Cl, CO and an adatom, a finer k-mesh than the energies' moved an energy of adsorption by up to 0.02 eV (1.2%), a wider cell (where the site was the same) by 0.01 eV (0.7%), and more held layers by 0.02 eV (0.9%), where the percentages are of those energies' mean size. r²SCAN+rVV10 makes the clean slab a stronger magnet than rev-vdW-DF2 does (1.80 μB an atom against 1.67), and can stand apart on it: counted from CH₄ and H₂, it puts a C atom 0.67 eV higher, against at most 0.13 on the pure metals without spin.", "method": "Plane-wave PAW DFT. rev-vdW-DF2 made the structures and vibrations, from starts that learned potentials proposed, and r²SCAN+rVV10, optB88-vdW and RPBE are single points on those structures. optB88-vdW is close kin to rev-vdW-DF2, so their agreement shows little, and RPBE has no dispersion, so it binds large fragments too weakly. A star marks what is adsorbed. Each fragment is alone in its cell on a clean face, where a film that grows is crowded and rough. Energies are electronic, with no zero-point energy unless they say so. The slab is Co64, with its lowest 32 atoms held, in a cell of 0.85 nm² by 22.5 Å, with a dipole correction. Its k-mesh is 2×2 shifted for structures and 3×3 shifted for energies, which are extrapolated from a Gaussian smearing of 0.2 eV. Each energy had a search for lower electronic states. rev-vdW-DF2's also tested for a magnet, and the other methods have spin only where it found one. Free molecules and solids were relaxed in rev-vdW-DF2 too, in cells and meshes of their own, and each method has one cutoff for them and the slab. Atoms count as bonded within 1.22 times the sum of their covalent radii plus 0.1 Å, and hollows of different stacking aren't told apart. Wavenumbers are with the slab held still, so by the reduced mass the stretch of a bond to one of its atoms is too low, by up to about half where that atom is much the lighter.", "search": "The learned potential PET-MAD relaxed 112 starts, which were made by docking it at random sites. It then tried 96 changes to the lowest. Another learned potential relaxed 144 more starts. DFT relaxed 5 of the proposed structures.", "known_errors": ["Against 9 binding energies of H, O and small molecules on Ru, Rh and Ir, derived from measurements, the mean absolute error was 0.33 eV (29% of the mean size) in rev-vdW-DF2, 0.49 (43%) in r²SCAN+rVV10, 0.33 (29%) in optB88-vdW and 0.29 (25%) in RPBE. In rev-vdW-DF2, all of them were too strong. RPBE's error is mostly that of NH₃ and two alkanes, which it binds too weakly or not at all. In rev-vdW-DF2, 7 differences between them of over 0.2 eV (0.61 on average) were 25% off, and 100% had the right sign. So rev-vdW-DF2 missed our pass mark (0.2 eV and 25%, with differences under 50% off and 85% right in sign). Trends between faces are barely tested. No measured case had a halogen, a precursor or a large ligand, or was on Mo or a compound.", "A random 75 early fragments were searched again, about three times as hard and from another seed. In rev-vdW-DF2 that found a state over 0.1 eV lower (3% of a mean formation energy) in 6 of them, by at most 0.8 eV. The larger ones among them had had about 50 to 65 starts on PET-MAD, where later ones have 112."], "first_starts_that_became_something_else_on_PET-MAD": {"cyclo[CCHN(CH3)CCHN(CH3)]*": 5, "CH3N(CH)CCH* + CH3NC*": 3, "CH3N(C)CHCN(C)CH3* + H*": 3, "cyclo[CCHN(CH3)CCN(CH3)]* + H*": 2, "others": 5}, "formation_energy_eV": {"reaction": "6 CH4(g) + 2 NH3(g) → CH3N(C)CHCN(CH)CH3* + 11 H2(g)", "rev-vdW-DF2": 6.99, "r²SCAN+rVV10": 8.44, "optB88-vdW": 7.05, "RPBE": 9.98, "range": "2.99 eV, 37% of their mean size (1.45 eV without RPBE)", "signs": "agree"}, "in_rev-vdW-DF2": {"bonded": "C to 3 Co (×2); C to 1 Co", "bonds_to_the_slab_Å": {"C1–Co(s)": [1.86, 1.87, 1.88], "C9–Co(s)": [1.91], "C11–Co(s)": [1.93, 1.98, 2.1]}, "own_bonds_Å": {"C1–N2": 1.37, "N2–C3": 1.46, "N2–C7": 1.38, "C7–C9": 1.38, "C9–N10": 1.4, "N10–C11": 1.38, "C11–H12": 1.14, "N10–C13": 1.46}, "bader_charge_e": -0.88, "bader_charges_e": {"C1": -0.05, "N2": -1.16, "C3": 0.34, "C7": 0.36, "C9": 0.21, "N10": -1.11, "C11": -0.0, "C13": 0.32}, "work_function_eV": {"clean": 5.21, "with_it": 3.38}, "d_band_centre_of_the_bonded_atoms_when_clean_eV": -1.39, "moment_of_the_cell_μB": {"clean": 106.89, "with_it": 103.54}, "largest_move_of_a_slab_atom_Å": 0.28, "wavenumbers_cm-1": "47 64 102 128 141 145 215 230 264 277 299 373 405 440 461 505 591 611 665 682 707 886 1000 1045 1052 1082 1091 1150 1172 1271 1300 1321 1344 1391 1403 1422 1425 1442 1450 1484 2514 2925 2930 2986 2997 3025 3044 3084", "poses_and_their_eV_above_it_on_the_structures_mesh": [["C to 3 Co (×2); C to 1 Co", 0.0], ["C to 3 Co (×3); N to 1 Co", 0.02], ["C to 3 Co (×2); C to 1 Co", 0.09], ["C to 3 Co (×3); N to 1 Co (×2); C to 1 Co", 0.11]], "structure_Å": "C1 0.00 0.00 1.22; N2 -0.15 0.05 2.58; C3 -0.26 -1.12 3.43; H4 -1.30 -1.27 3.76; H5 0.39 -1.01 4.32; H6 0.06 -2.00 2.86; C7 -0.30 1.34 3.05; H8 -0.41 1.49 4.12; C9 -0.22 2.29 2.05; N10 -0.32 3.65 2.35; C11 0.14 4.52 1.39; H12 0.18 5.57 1.84; C13 -0.82 4.12 3.64; H14 -1.76 3.59 3.88; H15 -0.08 3.93 4.44; H16 -1.03 5.19 3.57; Co(s) -1.28 -0.59 -0.01; Co(s) 1.29 -0.58 0.02; Co(s) 0.01 1.63 0.27; Co(s) -1.25 3.76 0.02; Co(s) 1.29 3.75 0.05; Co(s) -0.02 5.93 0.02"}, "run_times": ["a search for a fragment's poses with the learned potential PET-MAD (80 atoms): 801 s on 16 vCPUs (AMD EPYC).", "relaxations with a learned potential, and not DFT (80 atoms): 18 s on one shared H100.", "rev-vdW-DF2 relaxation of a slab, 6 runs (64 to 80 atoms): 82 to 557 s each on 16 vCPUs (AMD EPYC, Intel Xeon).", "rev-vdW-DF2 single point on a slab, with a search for lower electronic states, 4 runs (64 to 80 atoms): 138 to 294 s each on 16 vCPUs (AMD EPYC, Intel Xeon).", "r²SCAN+rVV10 single point on a slab, with a search for lower electronic states, 2 runs (64 to 80 atoms): 241 to 575 s each on 16 vCPUs (AMD EPYC, Intel Xeon).", "optB88-vdW single point on a slab, with a search for lower electronic states, 2 runs (64 to 80 atoms): 277 to 825 s each on 16 vCPUs (Intel Xeon).", "RPBE single point on a slab, with a search for lower electronic states, 2 runs (64 to 80 atoms): 124 to 166 s each on 16 vCPUs (AMD EPYC).", "rev-vdW-DF2 force constants of an adsorbate by finite differences in the DFT code, 3 runs (80 atoms): 755 to 2,346 s each on 16 vCPUs (Intel Xeon)."]}